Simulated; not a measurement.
{"formula": "MgGa4Al4", "space_group": "I4/mmm", "property": "plasma frequency and Fermi velocity", "method": {"name": "r²SCAN", "program": "The DFT code and BoltzTraP2 26.3.1", "known_error": "In our tests on 28 metals, its plasma frequencies missed the measured ones by 13% in the median and were mostly too high, most of all in the magnets Fe and FeSn, at 1.7 and 2.6 times the measured."}, "notes": ["BoltzTraP2 interpolated the bands from 13617 irreducible k-points. The sums over the Fermi surface are at 300 K, without spin–orbit coupling. The plasma frequency is Drude's, unscreened. All electrons are taken to have one mean free path λ, which isn't calculated. Correlations that make electrons heavier are left out."], "values": {"plasma_frequency_eV": 9.97, "rms_fermi_velocity_1e5_m_per_s": 13.8, "resistivity_times_mean_free_path_1e-16_ohm_m2": 7.15, "lowest_plasma_frequency_eV": 9.56, "highest_plasma_frequency_eV": 10.74, "resistivity_times_mean_free_path_along_best_axis_1e-16_ohm_m2": 6.28, "resistivity_times_mean_free_path_along_worst_axis_1e-16_ohm_m2": 7.68}, "structure": {"cell": {"a": 8.445, "c": 4.303}, "sites": [["Mg", "2a", 0, 0, 0], ["Ga", "8i", 0.3313, 0, 0], ["Al", "8h", 0.3306, 0.3306, 0]], "relaxed_in": "r²SCAN", "starting_structure": "a calculated one from the Alexandria database"}, "ground_state": {"method": "r²SCAN", "program": "dft", "energy_above_hull_meV_per_atom": 116, "magnetic_order": "none"}, "notes_on_the_results": {"notes": ["The plasma frequency is 9.56 eV in the ab plane and 10.74 along c, with a root mean square of 9.97. On their own k-mesh, these sums have 0.34 states per eV and atom at the Fermi level.", "The resistivity times λ is 7.68 × 10⁻¹⁶ Ω m² in the ab plane and 6.28 along c, with a harmonic mean of 7.15."]}, "run_times": {"this_property": ["r²SCAN single point with band energies (9 atoms, 320 k-points, bands at 78 k-points): 24 s on 4 vCPUs (Intel Xeon).", "r²SCAN single point with band energies, 19 runs (9 atoms, 320 k-points): from 4 s (bands at 320 k-points) to 50 s (bands at 2,197 k-points) on 16 vCPUs, summing to 6.7 min.", "BoltzTraP2, band interpolation and Boltzmann transport, 5 runs (9 atoms, 6 bands): from 12 s (357 irreducible k-points) to 57 s (2,418 irreducible k-points) on 4 vCPUs (AMD EPYC), summing to 2.0 min.", "BoltzTraP2, band interpolation and Boltzmann transport, 2 runs (9 atoms, 6 bands): 3.8 min (6,591 irreducible k-points) and 15 min (13,617 irreducible k-points) on 32 vCPUs (Intel Xeon).", "Together these used 12 vCPU-hours."]}}